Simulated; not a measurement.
{"formula": "La2Mg16Sn", "space_group": "R3m", "property": "electric field gradients and quadrupole couplings", "method": {"name": "r²SCAN", "program": "dft", "known_error": "In our tests on 74 crystals, 83 quadrupole couplings of various elements lay typically 10% from the measured ones, and within 25% four times in five, though small ones can be far off."}, "notes": ["The gradients are for atoms at rest. Vzz is the tensor's principal value of largest size. A coupling is the size of eQVzz/h, for the isotope's tabulated quadrupole moment Q (Stone, IAEA, INDC(NDS)-0833, 2021). A site's number counts its element's sites in the structure's order.", "Spin–orbit coupling is left out, which can move the gradients at and beside Sn. In our tests it moved some heavy elements' by next to nothing, and Bi's in Bi₂Se₃ by over half."], "caution": "Some of these results are doubtful; see the notes after them.", "structure": {"cell": {"a": 10.329, "c": 15.183}, "sites": [["La", "3a", 0, 0, 0], ["La", "3a", 0, 0, 0.3443], ["Mg", "3a", 0, 0, 0.5811], ["Mg", "9b", 0.1646, 0.8354, 0.1601], ["Mg", "9b", 0.1653, 0.8347, 0.5056], ["Mg", "9b", 0.1715, 0.8285, 0.8509], ["Mg", "18c", 0.0297, 0.3628, 0.3386], ["Sn", "3a", 0, 0, 0.7751]], "relaxed_in": "r²SCAN", "starting_structure": "a calculated one from the Alexandria database"}, "values": {"sites": {"La1": {"Vzz_1e21_V_per_m2": -0.83, "asymmetry": 0.0, "Vzz_axis": "along c (towards a neighbouring Sn)", "isotope": "139La", "quadrupole_coupling_size_MHz": 4.13, "highest_NQR_line_MHz": 0.885}, "La2": {"Vzz_1e21_V_per_m2": 1.1, "asymmetry": 0.0, "Vzz_axis": "along c (towards a neighbouring Mg)", "isotope": "139La", "quadrupole_coupling_size_MHz": 5.46, "highest_NQR_line_MHz": 1.17}, "Mg1": {"Vzz_1e21_V_per_m2": -0.31, "asymmetry": 0.0, "isotope": "25Mg", "quadrupole_coupling_size_MHz": 1.49, "highest_NQR_line_MHz": 0.446}, "Mg2": {"Vzz_1e21_V_per_m2": -0.46, "asymmetry": 0.69, "isotope": "25Mg", "quadrupole_coupling_size_MHz": 2.24, "highest_NQR_line_MHz": 0.622}, "Mg3": {"Vzz_1e21_V_per_m2": 0.74, "asymmetry": 0.43, "isotope": "25Mg", "quadrupole_coupling_size_MHz": 3.57, "highest_NQR_line_MHz": 1.03}, "Mg4": {"Vzz_1e21_V_per_m2": 0.85, "asymmetry": 0.67, "isotope": "25Mg", "quadrupole_coupling_size_MHz": 4.11, "highest_NQR_line_MHz": 1.15}, "Mg5": {"Vzz_1e21_V_per_m2": 1.14, "asymmetry": 0.47, "isotope": "25Mg", "quadrupole_coupling_size_MHz": 5.47, "highest_NQR_line_MHz": 1.58}, "Sn": {"Vzz_1e21_V_per_m2": -12.0, "asymmetry": 0.0}}}, "ground_state": {"method": "r²SCAN", "program": "dft", "energy_above_hull_meV_per_atom": 31, "magnetic_order": "none"}, "notes_on_the_results": {"notes": ["At Mg1, Mg2, Mg3, Mg4, Mg5 and Sn, a coarser mesh of k-points may change the gradient by up to a quarter, or by 0.04 × 10²¹ V/m² where it is small."]}, "run_times": {"this_property": ["r²SCAN single point with electric field gradients, 2 runs (19 atoms): 16 s (200 k-points) and 32 s (500 k-points) on 16 vCPUs (AMD EPYC)."]}}